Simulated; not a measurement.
{"formula": "AgCrSnSe4", "space_group": "Imma", "property": "relaxed structure and formation energy", "method": {"name": "r²SCAN", "program": "dft", "known_error": "On compounds other than oxides and halides in our tests, it missed measured formation enthalpies by 0.06 eV per atom and volumes by 1.6% on average. Its competing phases and elements may have used any of our builds. Put on one zero, their energies agreed within 0.13 meV per atom in nine of ten, but about one magnetic run in fifty ended in another state."}, "notes": ["A learned potential took the relaxation's first steps, and DFT finished it. No distortion of lower symmetry was looked for, except any that an order of spins or orbitals brings, so the crystal may be unstable against one.", "The values with spin–orbit coupling rest on a further run, with no atom moved and the spins started along c. All the others leave it out.", "The hull is built from a list of measured and predicted phases of these elements, in the same method. Most of those were relaxed by a learned potential and then loosely by DFT, which in a few left the potential's cell as it was.", "In our tests the cohesive energies of 22 transition metals missed by 0.4 eV per atom on average, and a compound carries its elements' errors in proportion.", "A label such as Se1 counts that element's sites, in the structure's order.", "Our list of phases has no other structure of this formula, so none was compared.", "The relaxed crystal is itself among the listed phases, one from the Materials Project.", "Its gap is called direct or indirect in the zone of the magnetic cell, which is twice as large as the crystal's primitive cell and folds its bands.", "r²SCAN can choose the wrong magnetic order, or give one to a crystal that really has none."], "caution": "Some of these results are doubtful; see the notes after them.", "values": {"formation_energy_eV_per_atom": -0.55, "energy_above_hull_meV_per_atom": 0, "cohesive_energy_eV_per_atom": 3.37, "band_gap_eV": 0.36, "gap_is_direct": true, "least_direct_gap_eV": 0.36, "density_g_per_cm3": 5.91, "volume_Å3_per_atom": 23.88, "magnetic_order": "antiferromagnetic", "kind_of_order_is_decided_in_this_method": true, "net_moment_μB_per_formula_unit": 0.0, "formation_energy_with_spin_orbit_eV_per_atom": -0.546, "band_gap_with_spin_orbit_eV": 0.28, "dimensions_of_bonding": 3, "is_polar": false, "nearest_neighbours_Å": {"Cr–Se": 2.57, "Ag–Se": 2.58, "Sn–Se": 2.7}, "neighbours": {"Ag": "4 Se (2 at 2.58 and 2 at 2.63 Å) [AgSe₄ tetrahedron, angles 98 to 122°]", "Cr": "6 Se at 2.57 Å [CrSe₆ octahedron, angles 83 to 97°]", "Sn": "6 Se (2 at 2.70 and 4 at 2.73 Å) [SnSe₆ octahedron, angles 82 to 98°]", "Se1": "2 Cr at 2.57 Å, 1 Ag at 2.58 Å and 1 Sn at 2.70 Å", "Se2": "1 Cr at 2.57 Å, 1 Ag at 2.63 Å and 2 Sn at 2.73 Å"}, "shortest_distances_of_other_pairs_Å": {"Cr–Cr": 3.85, "Cr–Sn": 3.89, "Sn–Sn": 3.96}, "lowest_mixture_of_other_formulas": [{"formula": "AgCr4SnSe8", "space_group": "F-43m", "share_of_atoms": 0.333, "formation_energy_eV_per_atom": -0.697, "structure_is_by_analogy": true}, {"formula": "SnSe2", "space_group": "P-3m1", "share_of_atoms": 0.321, "formation_energy_eV_per_atom": -0.426, "structure_is_from": "the Materials Project"}, {"formula": "Ag8SnSe6", "space_group": "Pmn2_1", "share_of_atoms": 0.179, "formation_energy_eV_per_atom": -0.212, "structure_is_from": "the Materials Project"}, {"formula": "AgCr2Se4", "space_group": "Fd-3m", "share_of_atoms": 0.167, "formation_energy_eV_per_atom": -0.652, "structure_is_by_analogy": true}], "energy_above_that_mixture_meV_per_atom": -34}, "measured": ["Measured on AgCrSnSe4 (phase not stated): density 5.96 g/cm³ (experimental density).", "Measured on AgCrSnSe4 (phase not stated): density 5.978 g/cm³ (calculated from X-ray cell).", "Measured on AgCrSnSe4 (spinel, Fd-3m): density 5.978 g/cm³ (X-ray density)."], "structure": {"cell": {"a": 7.699, "b": 7.929, "c": 10.952}, "sites": [["Ag", "4e", 0, 0.25, 0.641], ["Cr", "4c", 0.25, 0.25, 0.25], ["Sn", "4a", 0, 0, 0], ["Se", "8h", 0, 0.0345, 0.2451], ["Se", "8i", 0.2421, 0.25, 0.0158]], "relaxed_in": "r²SCAN", "before_relaxation": {"source": "a calculated one from the Materials Project", "space_group": "Imma", "cell": {"a": 7.793, "b": 7.962, "c": 11.098}, "sites": [["Ag", "4e", 0, 0.25, 0.6325], ["Cr", "4c", 0.25, 0.25, 0.25], ["Sn", "4a", 0, 0, 0], ["Se", "8h", 0, 0.0359, 0.2469], ["Se", "8i", 0.2418, 0.25, 0.0201]]}}, "notes_on_the_results": {"notes": ["Through its 4 Se, Ag shares corners with 6 Cr and 6 Sn. Through its 6 Se, Cr shares edges with 2 Cr and 4 Sn, and corners with 6 Ag. Through its 6 Se, Sn shares edges with 4 Cr and 2 Sn, and corners with 6 Ag.", "The formation energy is relative to fcc Ag, antiferromagnetic bcc Cr, grey Sn and trigonal Se.", "Spin–orbit coupling changes the gap by at most a third, and on average narrows the direct gaps by under a third of the least one, so the bands are taken not to be inverted by it. Its band edges weren't searched for again with spin–orbit coupling, so its gap with that may be too wide.", "Without a U, the gap in r²SCAN of a compound with moments on an open d shell can be several times too narrow."]}, "run_times": {"relaxation_and_ground_state": ["The learned potential PET-OMat, first guess at the structure, which DFT may not use (14 atoms): 9 s on 4 vCPUs (Intel Xeon).", "r²SCAN single point, 2 runs (14 atoms): 21 s (3×3×3 k-mesh, spin-polarised) and 21 s (5×5×5 k-mesh, light settings) on 4 vCPUs (AMD EPYC).", "r²SCAN single point, 12 runs (spin-polarised): from 11 s (14 atoms, 5×5×5 k-mesh, light settings) to 54 s (28 atoms, 72 k-points, light settings) on 16 vCPUs (AMD EPYC), summing to 5.4 min.", "r²SCAN relaxation, 2 runs (spin-polarised): 24 s (14 atoms, 5×5×5 k-mesh, 6 steps) and 2.1 min (28 atoms, 150 k-points, 4 steps) on 16 vCPUs (AMD EPYC).", "r²SCAN single point with band energies, 3 runs (28 atoms, spin-polarised): from 25 s (24 k-points, bands at 13 k-points) to 87 s (150 k-points, bands at 72 k-points) on 16 vCPUs (AMD EPYC), summing to 2.6 min.", "r²SCAN+SOC single point with band energies (28 atoms, 24 k-points, bands at 13 k-points): 11 min on 16 vCPUs (AMD EPYC).", "Together these used 5.8 vCPU-hours."]}}